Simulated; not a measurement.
{"material": "amorphous SiO₂/largely crystalline HfO₂ with an oxide layer of 75% Nd and 25% Sm", "family": "dipole layers between amorphous silica and largely crystalline hafnia", "design": {"dopant": "Sm", "codopant": "Nd", "share": 75}, "added_cations_1e14_per_cm2": {"Nd": 5.44, "Sm": 1.81}, "method": "Learned potentials made this structure. NEP89 quenched the two films, and PET-MAD relaxed them, and then, with every mass set to 25 u, melted the middle of the stack at 5000 K, held it at 3200 K for 4.5 ps, cooled it to 1400 K in 9 ps and then to 100 K, and relaxed it. r²SCAN in our DFT code at 500 eV (PAW, Γ point, dipole correction) then relaxed it for up to 12 steps, towards 0.12 eV/Å. Atoms tagged 0 stayed where the potentials put them, and those tagged 2 moved as one body. The undoped stacks' and crystalline oxides' values were calculated beforehand in our DFT code, with the same PAW files. A threshold shift is the vacuum step of a blank, which is the same stack with a layer of HfO₂, less this stack's. The learned potential is poor for open 4f shells, so it melted La in place of Nd, and only the DFT relaxation tells the two apart. There Nd is trivalent, with its 4f electrons held in the core, so their levels are left out of the gap. The learned potential is poor for open 4f shells, so it melted Y in place of Sm, and only the DFT relaxation tells the two apart. There Sm is trivalent, with its 4f electrons held in the core, so their levels are left out of the gap.", "check_against_measurements": "This method missed its check: for six elements, differences between mean shifts were 0.32 V off, where 0.25 was allowed and predicting no change gives 0.44. That supports a large change's direction, and not its size. The other quantities are unchecked. No measured shift was compared for Nd. No measured shift was compared for Sm.", "limits": "There is no silicon channel, gate metal or fixed charge, and the layer was put at the interface by hand. The potentials have no explicit long-range electrostatics. PET-MAD's energies favour large dipoles more than r²SCAN's do, so it probably exaggerates differences between layers. The slab's free faces can set its gap. The melt's height is fixed by an assumed volume for each oxide, which the added thickness mostly repeats.", "note": "This is one small glass. Its step scatters from glass to glass by 0.6 to 1.2 V, depending on the layer, so only the mean of many is a prediction. A state's shares are as our DFT code divides it among the atoms, and another division would give other shares.", "caution": "Some of these results are doubtful; see the notes after them.", "zero_of_the_shifts": "The blank only adds HfO₂ to HfO₂, which should shift nothing, yet its vacuum step lies 0.26 ± 0.05 V from that of the stack with no layer, for an unknown cause. So the zero of these shifts is unsure by about that much, and those from the blank were mostly more negative than the measured ones.", "threshold_shift_of_all_cells_V": {"mean": -0.48, "standard_error": 0.07, "cells": 128, "mean_from_the_stack_with_no_layer": -0.215}, "r2SCAN": {"vacuum_step_hafnia_less_silica_eV": -1.509, "slab_gap_eV": 3.984, "highest_filled_state_shares": {"Si": 0.03, "O": 0.95, "Hf": 0.0, "Nd": 0.01, "Sm": 0.01}, "lowest_empty_state_shares": {"Si": 0.0, "O": 0.4, "Hf": 0.6, "Nd": 0.0, "Sm": 0.0}, "threshold_shift_V": 0.105, "largest_force_left_eV_per_angstrom": 0.086, "dopants": {"Nd": {"effective_coordination_number": 5.78, "oxygen_bond_angstrom": 2.411, "share_of_its_oxygens_on_Si": 0.47, "share_of_its_oxygens_on_Hf": 0.53}, "Sm": {"effective_coordination_number": 5.48, "oxygen_bond_angstrom": 2.327, "share_of_its_oxygens_on_Si": 0.25, "share_of_its_oxygens_on_Hf": 0.67}}, "Si_O_Si_bridges": 43, "oxygens_on_one_Si": 10, "O_O_bonds": 0}, "structure_from_the_learned_potentials": {"cell_angstrom": [10.5, 10.5, 29.0], "elements": "Si O Si O O Si Si O Si O O O O Si O Si O O O O Si O Si O O Si Si Si O O O O Si O O Si O O O Si O O O Si O Si O O O O O O O Si Si O O O O O O O Si Si Si O Si O O Si O O O Hf O O O Hf Hf O Hf O O O O O O O O O O Hf O O O Hf O O O Hf O O O O O Hf O O O Hf O Hf O Hf Hf O Hf O O O O O Hf Hf O Hf Hf O O O Hf O Hf Hf O O Hf O O O Hf O Hf Hf O O Nd O O O Sm O O Nd Sm Nd O O O Nd O Nd O Nd", "tags": "00001100011011111111101000011110101011010100110101001100111000000000110012211121221212212221111111212211222122122122121112221111221221122122211111111111111111111111", "positions_angstrom": [[4.75, 7.036, 8.462], [2.42, 5.132, 5.716], [0.911, 1.338, 5.981], [9.968, 1.146, 5.212], [2.198, 0.118, 13.716], [7.154, 5.497, 9.099], [4.015, 5.354, 6.094], [6.361, 6.863, 8.672], [9.177, 10.267, 5.645], [2.272, 1.73, 10.652], [3.815, 10.13, 10.978], [8.077, 5.046, 7.815], [4.844, 4.605, 12.095], [3.711, 1.128, 10.271], [6.045, 4.417, 9.709], [3.159, 8.604, 10.549], [3.421, 4.38, 9.869], [2.441, 3.776, 12.555], [4.307, 0.896, 8.815], [2.101, 8.826, 9.327], [1.941, 4.667, 9.244], [4.184, 5.686, 7.703], [3.75, 4.441, 13.327], [8.884, 2.545, 7.927], [4.571, 6.675, 5.306], [6.017, 2.934, 6.069], [1.333, 4.062, 6.31], [8.218, 1.509, 10.629], [2.546, 8.005, 11.908], [9.308, 4.22, 14.938], [3.482, 7.741, 16.492], [9.097, 10.41, 7.285], [4.781, 3.954, 10.624], [2.568, 8.235, 5.325], [4.709, 2.291, 10.954], [8.727, 3.839, 6.954], [0.125, 9.849, 12.162], [6.9, 1.183, 9.67], [7.56, 3.459, 5.864], [1.501, 2.9, 11.547], [10.188, 4.301, 6.316], [4.237, 7.535, 9.921], [1.618, 2.688, 5.475], [0.97, 7.788, 8.678], [1.616, 6.234, 8.953], [0.657, 0.424, 13.215], [4.386, 8.223, 7.402], [0.969, 3.942, 10.382], [6.209, 0.022, 7.321], [9.478, 0.885, 9.754], [0.701, 8.116, 7.143], [10.209, 9.089, 5.124], [8.127, 5.704, 10.403], [8.538, 4.528, 11.454], [6.171, 10.5, 5.691], [0.667, 1.459, 7.581], [8.775, 6.802, 13.99], [10.213, 7.84, 9.64], [7.689, 4.443, 12.88], [5.818, 1.536, 5.229], [7.659, 10.104, 5.115], [1.819, 3.884, 7.831], [4.148, 8.184, 5.779], [5.887, 1.155, 8.43], [1.2, 8.951, 5.839], [4.926, 4.071, 5.676], [9.696, 1.158, 8.171], [5.078, 9.391, 5.19], [0.535, 2.0, 12.514], [8.93, 5.233, 13.751], [1.77, 10.483, 5.851], [5.759, 2.565, 7.64], [4.368, 7.436, 19.389], [4.322, 2.529, 23.461], [0.321, 9.532, 21.872], [6.82, 4.239, 20.242], [8.54, 3.132, 10.684], [5.34, 9.364, 19.793], [6.988, 7.778, 22.358], [1.216, 9.352, 17.97], [4.324, 6.027, 23.46], [3.178, 0.779, 23.883], [9.058, 9.54, 18.104], [5.621, 7.777, 23.83], [4.015, 4.287, 16.962], [0.324, 6.031, 21.872], [5.572, 9.531, 21.874], [4.198, 3.233, 14.34], [0.369, 4.278, 23.827], [8.098, 2.528, 22.069], [8.1, 6.029, 22.067], [2.751, 4.109, 18.567], [4.324, 4.531, 19.776], [9.466, 7.628, 19.727], [1.51, 4.223, 20.276], [5.696, 5.955, 19.806], [6.786, 7.822, 20.178], [1.34, 0.768, 20.059], [8.428, 4.279, 23.88], [0.28, 6.06, 19.774], [5.569, 2.53, 21.874], [3.18, 7.78, 23.882], [6.081, 1.388, 14.776], [1.508, 7.876, 20.211], [0.318, 2.528, 21.87], [9.573, 2.528, 23.457], [3.177, 4.279, 23.885], [1.786, 6.002, 18.337], [5.619, 4.278, 23.83], [9.576, 9.528, 23.461], [6.461, 0.797, 20.136], [9.573, 6.028, 23.458], [0.372, 0.78, 23.829], [5.183, 2.816, 16.19], [1.737, 4.279, 22.356], [2.85, 9.53, 22.07], [0.008, 2.515, 19.622], [5.572, 6.028, 21.873], [6.389, 9.655, 18.14], [9.306, 0.767, 19.934], [9.643, 4.478, 19.371], [8.43, 0.781, 23.885], [4.324, 9.529, 23.459], [6.987, 0.779, 22.359], [9.197, 6.776, 17.178], [0.026, 9.532, 19.679], [7.91, 7.834, 18.243], [3.774, 2.247, 18.991], [2.847, 2.53, 22.072], [2.851, 6.028, 22.07], [5.531, 2.679, 19.754], [5.62, 0.78, 23.832], [1.736, 0.778, 22.355], [2.676, 7.926, 18.323], [7.807, 0.398, 16.248], [8.099, 9.529, 22.076], [1.738, 7.779, 22.356], [3.632, 9.748, 18.971], [8.43, 7.776, 23.884], [0.371, 7.78, 23.828], [6.986, 4.279, 22.356], [6.436, 2.401, 17.938], [5.948, 10.06, 16.032], [7.955, 0.804, 18.325], [9.866, 5.098, 12.301], [3.678, 5.88, 14.07], [9.565, 8.582, 15.529], [4.853, 9.385, 14.429], [1.347, 2.722, 18.074], [10.146, 0.444, 14.504], [2.512, 0.787, 17.975], [9.217, 2.306, 17.95], [7.938, 1.063, 12.132], [4.33, 0.905, 13.391], [2.885, 8.134, 14.194], [8.466, 4.444, 17.256], [0.814, 7.951, 14.337], [6.554, 4.216, 15.804], [4.318, 0.868, 16.536], [8.352, 1.921, 14.269], [6.928, 8.181, 16.189], [0.027, 7.673, 11.907], [6.665, 6.107, 18.056], [5.361, 6.295, 15.935]]}, "structure_after_r2SCAN": {"cell_angstrom": [10.5, 10.5, 29.0], "elements": "Si O Si O O Si Si O Si O O O O Si O Si O O O O Si O Si O O Si Si Si O O O O Si O O Si O O O Si O O O Si O Si O O O O O O O Si Si O O O O O O O Si Si Si O Si O O Si O O O Hf O O O Hf Hf O Hf O O O O O O O O O O Hf O O O Hf O O O Hf O O O O O Hf O O O Hf O Hf O Hf Hf O Hf O O O O O Hf Hf O Hf Hf O O O Hf O Hf Hf O O Hf O O O Hf O Hf Hf O O Nd O O O Sm O O Nd Sm Nd O O O Nd O Nd O Nd", "tags": "00001100011011111111101000011110101011010100110101001100111000000000110012211121221212212221111111212211222122122122121112221111221221122122211111111111111111111111", "positions_angstrom": [[4.75, 7.036, 8.462], [2.42, 5.132, 5.716], [0.911, 1.338, 5.981], [9.968, 1.146, 5.212], [2.184, 0.258, 13.563], [7.148, 5.498, 9.079], [4.015, 5.354, 6.094], [6.361, 6.863, 8.672], [9.177, 10.267, 5.645], [2.231, 1.777, 10.59], [3.73, 10.14, 10.934], [8.077, 5.046, 7.815], [4.838, 4.593, 12.031], [3.653, 1.132, 10.218], [6.045, 4.404, 9.674], [3.096, 8.632, 10.439], [3.405, 4.38, 9.834], [2.341, 3.921, 12.394], [4.298, 0.898, 8.788], [2.113, 8.883, 9.18], [1.933, 4.701, 9.208], [4.184, 5.686, 7.703], [3.648, 4.536, 13.168], [8.884, 2.545, 7.927], [4.571, 6.675, 5.306], [6.017, 2.934, 6.069], [1.333, 4.062, 6.31], [8.228, 1.548, 10.605], [2.344, 7.987, 11.698], [9.293, 4.356, 14.862], [3.636, 7.962, 16.131], [9.097, 10.41, 7.285], [4.769, 3.944, 10.564], [2.568, 8.235, 5.325], [4.665, 2.282, 10.925], [8.727, 3.839, 6.954], [0.033, 9.95, 12.109], [6.896, 1.21, 9.67], [7.56, 3.459, 5.864], [1.437, 2.966, 11.44], [10.188, 4.301, 6.316], [4.223, 7.559, 9.908], [1.618, 2.688, 5.475], [0.97, 7.788, 8.678], [1.652, 6.262, 8.906], [0.627, 0.534, 13.108], [4.386, 8.223, 7.402], [0.895, 3.981, 10.273], [6.209, 0.022, 7.321], [9.478, 0.894, 9.75], [0.701, 8.116, 7.143], [10.209, 9.089, 5.124], [8.124, 5.744, 10.362], [8.58, 4.573, 11.381], [6.171, 10.5, 5.691], [0.667, 1.459, 7.581], [8.787, 6.921, 13.836], [10.237, 7.831, 9.659], [7.724, 4.502, 12.796], [5.818, 1.536, 5.229], [7.659, 10.104, 5.115], [1.819, 3.884, 7.831], [4.148, 8.184, 5.779], [5.887, 1.155, 8.43], [1.2, 8.951, 5.839], [4.926, 4.071, 5.676], [9.696, 1.158, 8.171], [5.078, 9.391, 5.19], [0.469, 2.1, 12.422], [8.943, 5.345, 13.651], [1.77, 10.483, 5.851], [5.759, 2.565, 7.64], [4.137, 7.659, 18.988], [4.153, 2.729, 22.884], [0.152, 9.733, 21.295], [6.621, 4.427, 19.637], [8.568, 3.172, 10.624], [5.132, 9.562, 19.248], [6.819, 7.979, 21.781], [1.024, 9.46, 17.32], [4.155, 6.228, 22.882], [3.01, 0.98, 23.305], [8.946, 9.668, 17.684], [5.452, 7.977, 23.253], [4.083, 4.809, 16.594], [0.155, 6.231, 21.295], [5.403, 9.732, 21.297], [3.963, 3.312, 14.206], [0.2, 4.479, 23.25], [7.929, 2.729, 21.492], [7.931, 6.229, 21.49], [2.613, 4.396, 17.978], [4.087, 4.612, 19.383], [9.273, 7.936, 19.47], [1.373, 4.428, 19.678], [5.396, 6.115, 19.256], [6.569, 7.987, 19.64], [1.24, 0.972, 19.462], [8.259, 4.479, 23.303], [-0.008, 6.306, 19.087], [5.4, 2.73, 21.296], [3.011, 7.98, 23.304], [6.114, 1.66, 14.534], [1.337, 8.081, 19.622], [0.15, 2.728, 21.292], [9.404, 2.728, 22.88], [3.008, 4.48, 23.308], [1.648, 6.235, 17.75], [5.45, 4.478, 23.252], [9.407, 9.728, 22.883], [6.286, 0.988, 19.607], [9.404, 6.228, 22.88], [0.203, 0.98, 23.252], [5.062, 3.02, 15.944], [1.568, 4.479, 21.779], [2.681, 9.73, 21.493], [-0.058, 2.73, 19.083], [5.403, 6.229, 21.296], [6.259, 9.849, 17.661], [9.188, 0.966, 19.462], [9.457, 4.584, 19.021], [8.261, 0.981, 23.307], [4.155, 9.729, 22.882], [6.818, 0.979, 21.782], [9.277, 6.732, 17.26], [-0.077, 9.727, 19.175], [7.793, 7.966, 17.916], [3.872, 2.561, 17.892], [2.678, 2.73, 21.494], [2.682, 6.228, 21.493], [5.377, 2.873, 19.21], [5.451, 0.981, 23.254], [1.567, 0.978, 21.778], [2.538, 8.12, 17.797], [7.856, 0.47, 15.82], [7.93, 9.73, 21.499], [1.57, 7.979, 21.779], [3.446, 9.999, 18.412], [8.261, 7.976, 23.307], [0.202, 7.98, 23.251], [6.817, 4.479, 21.779], [6.489, 2.6, 17.504], [5.985, 10.19, 15.583], [7.885, 0.978, 17.894], [9.898, 5.172, 12.223], [3.637, 5.997, 13.838], [9.54, 8.904, 15.362], [5.022, 9.507, 13.963], [1.272, 2.978, 17.499], [10.189, 0.596, 14.448], [2.322, 0.965, 17.162], [9.165, 2.446, 17.417], [7.958, 1.142, 12.113], [4.311, 1.088, 13.258], [2.872, 8.302, 13.941], [8.237, 4.556, 16.999], [0.768, 8.111, 14.216], [6.462, 4.368, 15.428], [4.242, 0.909, 15.874], [8.367, 2.104, 14.146], [7.095, 8.309, 15.845], [-0.076, 7.766, 11.912], [6.524, 6.3, 17.597], [5.426, 6.457, 15.464]]}, "notes_on_the_results": {"known_limit": "Where our DFT code holds a lanthanide's 4f shell in the core, it uses pslibrary's PAW files with an added f projector. That projector was set by agreement with VASP, so a repeat in VASP isn't wholly independent. "}, "run_times": ["melt and quench of 2 cells with the learned potential PET-MAD, 64 runs (164 atoms): 2,916 to 4,838 s each on 4 vCPUs (AMD EPYC, Intel Xeon).", "r²SCAN relaxation in our DFT code, 128 runs (164 atoms): 154 to 1,115 s each on 16 vCPUs (AMD EPYC, Intel Xeon).", "HSE06 single point in our DFT code, 4 runs (164 atoms): 474 to 1,267 s each on 16 vCPUs (AMD EPYC, Intel Xeon)."]}